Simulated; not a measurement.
{"material": "amorphous Zr₆₃Hf₂₅Ba₁₂ oxide", "family": "amorphous high-κ oxides", "design": {"base": "Zr", "second": "Hf", "second_percent": 25, "third": "Ba", "third_percent": 12, "fourth": null, "fourth_percent": 0, "nitrogen": 0}, "nominal_atomic_percent": {"Ba": 4.17, "Hf": 8.68, "O": 65.28, "Zr": 21.88}, "method": "One cell of this glass, which learned potentials quenched from the melt and DFT then relaxed. One cell's values scatter about the glass's. Springs kept the hot anions from pairing. So fast a quench leaves more disorder than a real glass has, and the composition may really crystallise or unmix. VASP then calculated the cells in r²SCAN+rVV10 at one k-point, without spin. A cell counts as relaxed if no force is over 0.15 eV/Å. A learned potential proposes how the ions follow a strain or a field, and directions in which it slides are pinned. That can leave one cell's modulus a fifth too high. The moduli are Voigt's averages, an upper bound. Neighbours are counted within 1.32 times the cation's usual distance to its three nearest anions, and their means are over the cations. The mean bond length averages each kind of bond's median. The formation energy is from the elements' crystals and molecules, whose runs had their own cutoff and k-meshes, with no correction. The electrons' responses are plain r²SCAN's. The spectrum is of independent electrons on a finer mesh, with the empty bands raised by HSE06's shift. Tauc's line is fitted where α is 30,000 to 200,000 per cm, and no gap is given where it ends well below the cells' lowest transitions. The index is at 633 nm, from ε∞ in a finite field, with that spectrum's dispersion.", "check_against_measurements": {"summary": "Against measurements on dense films and bulk glasses of oxides and oxynitrides, this method's mean error, and its root-mean-square error in a change, were: density 1% low and 5% (45 cases); Young's modulus 18% low and 21% (29 cases); index 1% high and 3% (34 cases); dielectric constant κ 3% low and 37% (76 cases); Tauc gap 13% low and 23% (31 cases, and 1 with no value). Over amorphous materials of all sorts, they were 1% high and 2% for 50 bond lengths, and 1% high and 13% for 53 coordination numbers. No formation energy or thermal conductivity was compared.", "properties": {"density": {"bar": "met", "least_change_taken_as_resolved": "12%"}, "Young's modulus": {"bar": "missed, with an error in a change of 21% (23% among films), against a bar of 11% and 64% for predicting no change", "least_change_taken_as_resolved": "26%"}, "refractive index": {"bar": "missed, with an error in a change of 4.1% among films, against a bar of 3.5% and 19% for predicting no change", "least_change_taken_as_resolved": "7%"}, "dielectric constant κ": {"bar": "missed, with an error in a change of 37% (45% among films), against a bar of 15% and 90% for predicting no change", "least_change_taken_as_resolved": "57%"}, "Tauc gap": {"bar": "missed, with an error in a change of 23%, against a bar of 9% and 39% for predicting no change", "least_change_taken_as_resolved": "26%"}, "mean bond length": {"bar": "missed, with an error in a change of 2.7% among films, against a bar of 2% and 22% for predicting no change", "least_change_taken_as_resolved": "4%"}, "mean coordination number": {"bar": "missed, with an error in a change of 13% (15% among films), against a bar of 10% and 69% for predicting no change", "least_change_taken_as_resolved": "17%"}}}, "known_limit": "In the comparison with measurements, five of nine films with much La or Zr had a calculated κ of 1.6 to 1.8 times the measured one, though two of LaLuO₃ had a third too little. So a rise in κ that comes from adding either may not be real.", "atoms_in_the_cell": {"Ba": 4, "Hf": 9, "O": 66, "Zr": 22}, "density_g_per_cm3": 6.334, "youngs_modulus_gpa": 102.952, "mean_coordination": 6.686, "mean_bond_length_angstrom": 2.255, "formation_energy_ev_per_atom": -3.639, "static_dielectric_constant": 21.064, "refractive_index": 2.088, "tauc_gap_ev": 5.248, "bulk_modulus_gpa": 97.996, "shear_modulus_gpa": 38.853, "electronic_dielectric_constant": 4.222, "hse06_gap_between_levels_at_gamma_ev": 4.798, "failures": [], "structure_from_the_learned_potential": {"cubic_cell_side_angstrom": 11.125, "positions_angstrom": {"Ba": [[1.38, 2.148, 7.745], [10.84, 6.035, 6.789], [9.286, 0.345, 1.345], [6.912, 5.493, 5.242]], "Hf": [[6.492, 5.536, 9.282], [2.14, 6.368, 9.932], [7.034, 6.44, 1.635], [5.736, 1.952, 6.679], [3.822, 6.733, 4.171], [3.377, 3.442, 4.109], [5.36, 1.668, 2.531], [4.885, 0.679, 10.239], [8.897, 2.647, 6.216]], "O": [[2.995, 1.445, 3.583], [7.645, 7.461, 3.266], [8.899, 3.961, 4.767], [0.293, 10.59, 7.831], [5.707, 8.085, 1.197], [4.04, 6.623, 10.633], [5.206, 2.287, 4.557], [2.457, 4.502, 0.007], [7.846, 6.014, 7.889], [10.457, 1.402, 5.552], [4.49, 9.786, 9.056], [1.216, 2.047, 1.551], [0.141, 2.482, 9.93], [9.734, 7.884, 8.745], [2.027, 5.116, 8.226], [7.365, 7.032, 10.633], [0.012, 5.482, 10.323], [5.545, 2.237, 0.181], [6.426, 8.773, 6.24], [8.778, 10.004, 4.244], [9.133, 1.425, 7.983], [10.116, 2.197, 3.068], [8.805, 7.439, 5.857], [4.588, 7.107, 5.951], [7.453, 4.471, 2.342], [0.661, 10.539, 11.059], [7.077, 3.381, 6.839], [7.445, 1.107, 5.755], [0.223, 8.165, 2.885], [1.244, 8.139, 10.012], [5.481, 10.77, 3.591], [10.247, 6.011, 3.936], [8.058, 1.672, 10.366], [1.423, 0.063, 5.108], [5.754, 7.363, 8.436], [1.795, 6.823, 1.18], [4.141, 0.481, 1.41], [0.26, 4.51, 2.162], [1.847, 7.021, 4.7], [3.603, 1.905, 6.489], [5.981, 1.154, 8.587], [7.157, 9.336, 9.095], [2.815, 5.216, 3.05], [8.565, 10.097, 7.074], [3.036, 9.489, 0.722], [3.938, 4.821, 5.436], [3.146, 9.53, 5.793], [9.332, 10.539, 10.049], [10.256, 8.4, 0.33], [5.899, 10.352, 0.116], [2.947, 1.081, 10.123], [1.288, 10.454, 2.565], [7.255, 1.782, 2.109], [3.486, 8.571, 3.302], [5.188, 6.119, 2.788], [9.073, 6.109, 1.352], [9.516, 3.327, 0.683], [5.037, 4.58, 8.315], [4.361, 3.415, 2.263], [10.009, 3.732, 7.562], [1.43, 3.259, 4.656], [5.258, 10.998, 6.331], [11.017, 8.913, 5.377], [5.921, 4.963, 0.315], [3.112, 7.441, 8.109], [7.995, 4.345, 9.95]], "Zr": [[4.467, 8.848, 7.233], [0.587, 3.684, 0.356], [3.742, 5.674, 7.328], [4.012, 5.211, 1.148], [6.985, 10.375, 5.151], [9.404, 2.943, 9.397], [1.576, 9.225, 4.3], [7.902, 0.12, 8.919], [7.832, 8.028, 7.645], [1.093, 8.745, 1.023], [9.554, 6.745, 10.663], [9.454, 4.139, 2.81], [9.396, 7.962, 4.057], [0.93, 6.19, 2.992], [0.752, 1.627, 3.773], [10.895, 9.502, 9.437], [4.638, 9.609, 1.92], [5.645, 8.522, 10.243], [7.264, 3.235, 0.564], [2.162, 0.485, 0.744], [10.307, 10.63, 6.199], [3.616, 0.361, 5.195]]}}, "structure_relaxed_by_dft": {"cubic_cell_side_angstrom": 11.102, "positions_angstrom": {"Ba": [[1.368, 2.094, 7.731], [10.822, 6.022, 6.785], [9.267, 0.323, 1.346], [6.898, 5.482, 5.222]], "Hf": [[6.455, 5.521, 9.28], [2.153, 6.36, 9.896], [7.02, 6.436, 1.636], [5.725, 1.969, 6.67], [3.81, 6.719, 4.171], [3.375, 3.43, 4.096], [5.348, 1.661, 2.531], [4.861, 0.665, 10.215], [8.884, 2.65, 6.209]], "O": [[3.011, 1.434, 3.562], [7.632, 7.483, 3.248], [8.888, 3.962, 4.761], [0.278, 10.56, 7.807], [5.694, 8.068, 1.209], [4.062, 6.619, 10.6], [5.204, 2.295, 4.549], [2.469, 4.496, 11.094], [7.825, 6.0, 7.887], [10.438, 1.405, 5.524], [4.471, 9.781, 9.053], [1.225, 2.055, 1.556], [0.15, 2.448, 9.924], [9.708, 7.871, 8.722], [2.018, 5.082, 8.208], [7.337, 7.024, 10.619], [0.014, 5.463, 10.284], [5.535, 2.223, 0.181], [6.394, 8.74, 6.229], [8.791, 10.006, 4.244], [9.134, 1.422, 7.96], [10.092, 2.185, 3.045], [8.774, 7.427, 5.84], [4.56, 7.092, 5.953], [7.433, 4.47, 2.343], [0.647, 10.516, 11.04], [7.074, 3.398, 6.831], [7.433, 1.125, 5.761], [0.221, 8.151, 2.87], [1.243, 8.12, 9.994], [5.457, 10.758, 3.59], [10.228, 6.001, 3.93], [8.029, 1.674, 10.335], [1.424, 0.062, 5.108], [5.731, 7.339, 8.428], [1.82, 6.801, 1.167], [4.128, 0.49, 1.387], [0.261, 4.499, 2.152], [1.838, 7.0, 4.702], [3.598, 1.906, 6.469], [5.968, 1.159, 8.572], [7.132, 9.326, 9.075], [2.81, 5.208, 3.045], [8.505, 10.09, 7.021], [3.028, 9.47, 0.715], [3.956, 4.809, 5.412], [3.135, 9.505, 5.797], [9.302, 10.517, 10.022], [10.235, 8.369, 0.311], [5.879, 10.328, 0.143], [2.926, 1.088, 10.087], [1.281, 10.449, 2.569], [7.246, 1.783, 2.109], [3.465, 8.55, 3.299], [5.186, 6.112, 2.794], [9.056, 6.094, 1.346], [9.504, 3.323, 0.665], [5.021, 4.544, 8.298], [4.362, 3.414, 2.258], [10.002, 3.729, 7.555], [1.427, 3.251, 4.616], [5.261, 10.982, 6.323], [10.995, 8.882, 5.373], [5.909, 4.954, 0.306], [3.093, 7.407, 8.108], [7.983, 4.352, 9.934]], "Zr": [[4.457, 8.824, 7.228], [0.596, 3.679, 0.347], [3.726, 5.636, 7.303], [3.999, 5.201, 1.149], [6.995, 10.351, 5.176], [9.394, 2.945, 9.39], [1.58, 9.205, 4.308], [7.878, 0.128, 8.886], [7.807, 8.004, 7.632], [1.093, 8.719, 1.018], [9.518, 6.711, 10.619], [9.432, 4.123, 2.802], [9.392, 7.946, 4.044], [0.927, 6.172, 2.981], [0.754, 1.604, 3.744], [10.869, 9.483, 9.426], [4.63, 9.6, 1.926], [5.622, 8.499, 10.24], [7.241, 3.228, 0.558], [2.151, 0.486, 0.738], [10.277, 10.613, 6.166], [3.62, 0.353, 5.186]]}}, "run_times": ["melt and quench on the learned potential PET-MAD-S 1.6 (with VASP's single points, to correct its pressure), 6 runs (100 to 101 atoms): 8,029 to 9,887 s each on 4 vCPUs (AMD EPYC).", "r²SCAN+rVV10 relaxation in VASP, 6 runs (100 to 101 atoms): 468 to 1,598 s each on 16 vCPUs (AMD EPYC, Intel Xeon).", "r²SCAN response to a field in VASP, 4 runs (100 to 101 atoms): 1,414 to 2,466 s each on 16 vCPUs (AMD EPYC, Intel Xeon).", "r²SCAN+rVV10 force constants in VASP, 4 runs (100 to 101 atoms): 752 to 1,263 s each on 16 vCPUs (AMD EPYC, Intel Xeon).", "r²SCAN+rVV10 elastic constants in VASP, 6 runs (100 to 101 atoms): 864 to 2,428 s each on 16 vCPUs (AMD EPYC, Intel Xeon).", "HSE06 levels in VASP, 4 runs (100 to 101 atoms): 285 to 498 s each on 16 vCPUs (AMD EPYC, Intel Xeon).", "r²SCAN optical spectrum in VASP, 4 runs (100 to 101 atoms): 747 to 1,215 s each on 16 vCPUs (AMD EPYC, Intel Xeon)."]}